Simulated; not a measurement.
{"material": "amorphous Ge₂₂Sb₁₀Se₃₉Te₂₉", "nominal_atomic_percent": {"Ge": 22.0, "Sb": 10.0, "Se": 39.0, "Te": 29.0}, "how_its_cells_were_made": "A learned potential (a NEP) cooled 6 melts of about 100 atoms (starting temperature 1200 K) at 0.7 K/ps, under 0.3 GPa, and another, PET-MAD, annealed them. VASP, in r²SCAN+rVV10 without spin, then relaxed each glass's atoms and volume at 0 K. The melts were cooled under a load, which was chosen to bring six trial glasses near their measured densities. So fast a quench leaves more disorder than a real glass has, and the composition may really crystallise or unmix.", "cell": "Number 5 of 6. One cell's values scatter about the glass's.", "atoms_in_the_cell": {"Ge": 22, "Sb": 10, "Se": 39, "Te": 29}, "structure": {"method": "A learned potential's quench, last relaxed in r²SCAN+rVV10 by our DFT code.", "cubic_cell_side_angstrom": 14.855, "positions_angstrom": {"Ge": [[12.3, 8.54, 8.34], [6.35, 11.85, 10.21], [14.17, 5.91, 0.36], [12.38, 13.15, 2.72], [8.04, 7.01, 5.72], [9.65, 11.65, 0.62], [4.89, 0.48, 9.04], [7.63, 1.93, 14.41], [1.13, 13.46, 8.82], [1.54, 3.93, 10.74], [13.36, 11.02, 0.18], [3.4, 11.58, 6.09], [9.01, 14.47, 2.66], [9.51, 3.26, 11.69], [2.26, 0.5, 11.66], [1.14, 9.04, 13.71], [5.41, 0.73, 2.03], [4.12, 9.63, 12.02], [14.69, 3.76, 3.14], [8.81, 5.37, 14.62], [0.76, 11.64, 3.21], [6.33, 4.8, 1.92]], "Sb": [[9.71, 5.69, 8.89], [5.47, 9.38, 3.9], [4.14, 6.8, 14.55], [1.6, 0.38, 3.69], [11.3, 8.17, 4.33], [12.73, 5.32, 11.87], [4.08, 6.9, 4.58], [12.03, 12.39, 7.99], [8.32, 9.51, 13.25], [1.92, 2.93, 14.63]], "Se": [[0.61, 3.84, 5.38], [2.4, 10.28, 4.33], [13.36, 13.51, 0.66], [10.4, 3.73, 13.87], [10.98, 11.21, 2.58], [6.17, 13.43, 8.45], [2.14, 8.36, 11.67], [14.57, 9.89, 2.13], [4.53, 1.16, 11.29], [9.8, 7.35, 13.77], [0.48, 1.81, 10.73], [6.71, 4.42, 14.01], [5.68, 8.0, 12.78], [3.61, 1.97, 3.0], [10.52, 11.02, 13.39], [2.66, 8.72, 0.65], [5.88, 7.24, 1.51], [12.3, 4.04, 2.99], [11.12, 0.1, 3.66], [2.14, 13.11, 10.91], [0.55, 11.27, 13.54], [2.0, 13.29, 1.96], [13.99, 12.85, 4.52], [11.17, 7.49, 10.2], [13.59, 6.82, 7.34], [13.92, 7.83, 13.82], [10.21, 6.02, 5.41], [8.76, 5.25, 2.12], [9.19, 14.0, 0.36], [14.8, 5.64, 10.32], [5.54, 10.54, 6.26], [7.76, 10.27, 0.85], [4.75, 10.15, 9.8], [1.72, 0.42, 13.94], [3.0, 4.16, 12.57], [7.98, 8.81, 4.21], [14.77, 1.65, 2.04], [5.34, 0.9, 14.55], [8.17, 5.07, 10.87]], "Te": [[10.15, 13.07, 10.01], [1.29, 11.19, 7.62], [6.12, 2.51, 7.91], [13.99, 7.89, 5.08], [8.62, 10.78, 9.52], [2.85, 3.86, 8.53], [6.55, 12.51, 12.71], [11.93, 6.16, 1.63], [8.03, 1.18, 6.47], [8.05, 1.15, 11.79], [7.79, 12.62, 4.0], [5.3, 12.98, 2.8], [13.44, 10.52, 9.62], [3.24, 7.67, 7.18], [11.7, 3.24, 10.28], [4.07, 14.03, 5.35], [4.02, 11.8, 13.52], [1.24, 5.74, 2.08], [11.62, 2.87, 6.31], [2.62, 0.42, 7.6], [14.23, 1.9, 6.53], [10.65, 9.65, 6.67], [7.6, 1.79, 2.98], [6.26, 5.21, 5.02], [13.6, 14.49, 9.08], [10.4, 0.84, 7.91], [4.62, 5.96, 8.76], [14.01, 3.58, 13.94], [7.64, 7.59, 8.24]]}}, "density": {"method": "The volume that VASP's r²SCAN+rVV10 gave after the learned potential's quench.", "known_error": "It was about 4% under the measured density in 32 chalcogenide glasses and films.", "g_per_cm3": 4.86}, "thermal_conductivity": {"method": "Calculated by the harmonic theory of Allen and Feldman, in r²SCAN+rVV10 without spin, by our plane-wave PAW DFT code. That relaxed the cell's atoms again at its volume, to 0.003 eV/Å, and found its force constants by perturbation theory, at 300 eV and Γ. They were interpolated to 4×4×4 wavevectors, with the long-ranged forces of the Born charges. A mode's diffusivity sums its couplings to the others by the heat flux, and we gave that sum's delta function a Gaussian's standard deviation of 0.33 meV, which is four spacings of the lower half of the modes. The modes have Bose–Einstein statistics, and the structure is frozen at every temperature. Anharmonicity, the long free paths of sound waves, any electrons' heat and a film's interfaces are left out.", "known_error": "It usually reads low, and it failed its check on changes. For about 35 chalcogenide glasses and films at room temperature, it gave a median of about 0.75 of the measured value, and 0.6 to 1.15 for eight in ten. Most bulk selenides read about 0.7, as did Ge₂Sb₂Te₅, the best-measured film, while one laboratory's films and two Te-rich glasses mostly read high. It followed the changes among bulk Ge–Ga–Se glasses, but among like tellurides it did worse than assuming none. Other temperatures are unchecked, and many such glasses soften or crystallise below 600 K.", "at_300_k_w_per_m_k": 0.134, "along_x_y_and_z_at_300_k_w_per_m_k": [0.151, 0.126, 0.124], "by_temperature_w_per_m_k": {"100 K": 0.124, "150 K": 0.13, "200 K": 0.132, "250 K": 0.133, "300 K": 0.134, "400 K": 0.134, "500 K": 0.135, "600 K": 0.135}}, "dielectric_response": {"method": "Perturbation theory in r²SCAN+rVV10 by our DFT code, on one shifted k-point, with the ions' part from the harmonic modes at Γ. One soft mode can dominate that part in a cell.", "known_error": "These weren't checked against measurements, and defect levels in a quenched cell's gap can inflate them. In 99 chalcogenide cells the electronic constant was a median 6% above that of a method in VASP, and the static one 9%. In this cell, the program warned that the k-points may be too few for this response.", "electronic_dielectric_constant": 9.92, "static_dielectric_constant": 16.3, "mean_born_charges_e": {"Ge": 2.43, "Sb": 2.77, "Se": -1.65, "Te": -0.58}}, "run_times": ["r²SCAN+rVV10 relaxation, perturbation theory with a field and Allen–Feldman sums in our DFT code (100 atoms): 3,126 s on 16 vCPUs (AMD EPYC)."]}